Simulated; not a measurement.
{"material": "amorphous SiO₂/largely crystalline HfO₂ with an oxide layer of Tl, at 3.6×10¹⁴ cations/cm²", "family": "thinner and thicker dipole layers between amorphous silica and largely crystalline hafnia", "design": {"dopant": "Tl", "codopant": null, "share": 50, "cations": 4}, "added_cations_1e14_per_cm2": {"Tl": 3.63}, "method": "Learned potentials made this structure. NEP89 quenched the two films, and PET-MAD relaxed them, and then, with every mass set to 25 u, melted the middle of the stack at 5000 K, held it at 3200 K for 4.5 ps, cooled it to 1400 K in 9 ps and then to 100 K, and relaxed it. r²SCAN at 500 eV (PAW, Γ point, dipole correction) then relaxed it for up to 12 steps, towards 0.12 eV/Å. Atoms tagged 0 stayed where the potentials put them, and those tagged 2 moved as one body. The undoped stacks' and crystalline oxides' values were calculated beforehand in the DFT code, with the same PAW files. A threshold shift is the vacuum step of a blank, which is the same stack with a layer of HfO₂, less this stack's. The blank's layer has as many cations as this one. What HSE06 adds to the blank is taken from a blank with eight. No cell was tested for whether bonds still join the silica to the hafnia.", "check_against_measurements": "At this dose the method failed its check. With La, Al and Y, mean shifts from the blank were 0.165 V off, where predicting no shift gives 0.166, though the three came out in the measured order. From the stack with no layer, which wasn't the check's zero, they were 0.05 V off. The measured values were interpolated or scaled from other doses, and the other elements and quantities are unchecked at this one. No measured shift was compared for Tl.", "limits": "There is no silicon channel, gate metal or fixed charge, and the layer was put at the interface by hand. The potentials have no explicit long-range electrostatics. PET-MAD's energies favour large dipoles more than r²SCAN's do, so it probably exaggerates differences between layers. The slab's free faces can set its gap. The melt's height is fixed by an assumed volume for each oxide, which the added thickness mostly repeats.", "note": "This is one small glass. Its step scatters from glass to glass by 0.6 to 1.2 V, depending on the layer, so only the mean of many is a prediction. A state's shares are as the DFT code divides it among the atoms, and another division would give other shares.", "zero_of_the_shifts": "The blank only adds HfO₂ to HfO₂, which should shift nothing, yet its vacuum step lies 0.21 ± 0.05 V from that of the stack with no layer, for an unknown cause. So the zero of these shifts is unsure by about that much, and those from the blank were mostly more negative than the measured ones.", "threshold_shift_of_all_cells_V": {"mean": -0.675, "standard_error": 0.078, "cells": 127, "mean_from_the_stack_with_no_layer": -0.463}, "r2SCAN": {"vacuum_step_hafnia_less_silica_eV": -0.345, "slab_gap_eV": 3.66, "highest_filled_state_shares": {"O": 0.9, "Si": 0.0, "Hf": 0.04, "Tl": 0.05}, "lowest_empty_state_shares": {"O": 0.36, "Si": 0.02, "Hf": 0.23, "Tl": 0.39}, "threshold_shift_V": -1.27, "largest_force_left_eV_per_angstrom": 0.081, "dopants": {"Tl": {"effective_coordination_number": 2.75, "oxygen_bond_angstrom": 2.568, "share_of_its_oxygens_on_Si": 0.5, "share_of_its_oxygens_on_Hf": 0.6}}, "Si_O_Si_bridges": 45, "oxygens_on_one_Si": 5, "O_O_bonds": 0}, "structure_from_the_learned_potentials": {"cell_angstrom": [10.5, 10.5, 28.0], "elements": "O O Si O O O O Si O O O Si O O O Si O Si Si O O O O O O O Si O Si Si O O O Si O O Si O Si O Si O O O O Si O O Si O Si O O O O Si O O Si O O Si Si O O Si Si O Si Si O O O O Hf O O O O O O O O O Hf Hf O Hf Hf O O Hf O Hf O O O Hf O Hf Hf O O O O O O Hf Hf O O O Hf Hf O O Hf O Hf O O Hf O O O Hf O O O O Hf Hf O Hf O O O Hf O O O O Hf Hf Tl Tl O Tl O Tl", "tags": "100010011000011001001011001001101010111110011001111100111000010011110011221211122212221211122112112121212221221112121211222212211112221121112121111111", "positions_angstrom": [[6.583, 9.214, 10.01], [10.329, 9.98, 5.594], [3.38, 1.358, 6.297], [6.757, 5.049, 8.491], [0.476, 9.102, 10.146], [6.169, 8.656, 5.794], [4.841, 9.188, 7.976], [4.007, 7.406, 11.026], [6.031, 7.812, 14.835], [3.032, 5.545, 5.369], [8.821, 7.913, 5.67], [7.364, 7.682, 6.337], [7.902, 3.769, 6.522], [8.486, 7.491, 10.31], [3.097, 2.174, 10.481], [0.332, 0.782, 6.412], [10.494, 8.426, 7.702], [4.162, 2.093, 9.294], [10.331, 9.633, 8.791], [9.469, 2.91, 8.518], [9.549, 4.259, 11.012], [4.723, 3.605, 9.118], [5.638, 5.32, 13.653], [5.171, 0.85, 9.67], [10.488, 4.592, 6.814], [1.016, 7.548, 5.403], [10.338, 3.405, 9.857], [3.54, 8.05, 6.031], [9.413, 3.357, 6.957], [5.71, 6.952, 13.529], [0.139, 4.328, 13.552], [0.295, 0.471, 8.016], [0.528, 2.119, 10.618], [10.304, 8.426, 6.072], [4.389, 7.343, 12.612], [1.853, 0.997, 5.976], [1.554, 8.916, 11.319], [6.852, 7.139, 12.352], [1.897, 1.596, 11.394], [8.02, 4.416, 13.09], [10.072, 8.092, 13.479], [9.912, 2.078, 6.09], [6.963, 6.157, 6.034], [6.251, 4.408, 11.145], [0.915, 4.501, 9.284], [3.625, 4.202, 6.135], [1.872, 6.428, 7.534], [2.374, 7.534, 10.997], [7.836, 8.575, 9.284], [4.696, 6.216, 10.093], [5.619, 4.848, 9.719], [0.945, 8.545, 12.792], [3.558, 1.579, 7.904], [3.666, 2.724, 5.445], [2.102, 2.082, 12.903], [5.168, 9.74, 9.467], [4.229, 8.932, 10.484], [4.324, 0.111, 5.83], [2.386, 6.914, 6.05], [5.187, 4.408, 6.502], [7.48, 7.823, 7.937], [8.289, 7.54, 11.892], [4.714, 9.126, 6.375], [2.556, 3.998, 7.358], [8.86, 8.854, 12.662], [9.505, 4.75, 12.574], [6.43, 4.167, 12.779], [2.097, 10.446, 11.456], [6.7, 4.818, 6.879], [1.29, 4.928, 7.77], [9.501, 6.564, 12.616], [8.772, 9.857, 9.072], [6.382, 5.66, 22.567], [1.132, 8.414, 20.806], [2.904, 3.247, 17.359], [1.124, 5.687, 20.615], [1.117, 2.063, 16.823], [9.86, 9.752, 18.83], [8.124, 4.492, 17.035], [4.636, 8.416, 20.795], [4.635, 0.441, 20.61], [6.382, 0.41, 22.562], [8.131, 7.281, 16.869], [2.88, 5.662, 22.561], [9.885, 9.534, 21.104], [8.13, 1.697, 22.199], [2.873, 4.504, 18.948], [8.131, 6.946, 22.197], [1.108, 0.646, 18.44], [4.65, 2.05, 16.881], [2.872, 1.773, 18.7], [4.632, 1.699, 22.193], [4.631, 3.165, 20.804], [4.68, 0.603, 18.424], [6.334, 7.046, 18.549], [9.882, 8.099, 22.631], [4.445, 7.26, 16.919], [8.097, 0.549, 18.388], [6.38, 8.102, 22.618], [4.602, 5.927, 18.478], [4.632, 6.951, 22.188], [8.07, 9.773, 16.816], [6.38, 2.851, 22.628], [6.408, 1.798, 18.722], [1.128, 3.162, 20.804], [9.879, 5.657, 22.567], [8.138, 8.411, 20.806], [9.853, 8.421, 17.117], [9.877, 4.281, 21.097], [9.879, 2.849, 22.624], [2.866, 7.046, 18.873], [9.882, 4.511, 18.96], [8.102, 5.956, 18.447], [2.878, 4.282, 21.097], [9.868, 7.026, 18.658], [2.885, 8.101, 22.618], [2.87, 8.47, 17.408], [9.885, 0.409, 22.576], [9.866, 3.286, 17.362], [1.122, 4.502, 17.028], [2.879, 2.85, 22.624], [2.885, 9.534, 21.093], [8.137, 0.435, 20.619], [4.633, 5.686, 20.611], [1.208, 7.323, 16.976], [1.13, 1.698, 22.196], [2.886, 0.41, 22.56], [4.632, 4.494, 17.037], [4.589, 9.747, 16.925], [6.387, 9.768, 18.853], [6.366, 3.264, 17.37], [6.382, 4.282, 21.098], [8.128, 3.158, 20.804], [1.129, 6.948, 22.195], [9.857, 1.784, 18.679], [8.107, 2.045, 16.801], [8.129, 5.685, 20.615], [1.124, 5.933, 18.486], [6.373, 4.53, 18.961], [2.879, 9.783, 18.958], [1.127, 0.439, 20.615], [1.201, 9.822, 16.919], [6.388, 9.534, 21.093], [6.302, 8.343, 16.908], [4.403, 0.948, 13.563], [7.829, 1.155, 14.42], [6.015, 2.718, 13.29], [0.739, 0.674, 14.686], [10.029, 8.201, 15.02], [2.356, 4.244, 14.124]]}, "structure_after_r2SCAN": {"cell_angstrom": [10.5, 10.5, 28.0], "elements": "O O Si O O O O Si O O O Si O O O Si O Si Si O O O O O O O Si O Si Si O O O Si O O Si O Si O Si O O O O Si O O Si O Si O O O O Si O O Si O O Si Si O O Si Si O Si Si O O O O Hf O O O O O O O O O Hf Hf O Hf Hf O O Hf O Hf O O O Hf O Hf Hf O O O O O O Hf Hf O O O Hf Hf O O Hf O Hf O O Hf O O O Hf O O O O Hf Hf O Hf O O O Hf O O O O Hf Hf Tl Tl O Tl O Tl", "tags": "100010011000011001001011001001101010111110011001111100111000010011110011221211122212221211122112112121212221221112121211222212211112221121112121111111", "positions_angstrom": [[6.607, 9.199, 10.015], [10.329, 9.98, 5.594], [3.38, 1.358, 6.297], [6.757, 5.049, 8.491], [0.422, 9.081, 10.142], [6.169, 8.656, 5.794], [4.841, 9.188, 7.976], [3.989, 7.382, 10.868], [6.004, 7.902, 14.485], [3.032, 5.545, 5.369], [8.821, 7.913, 5.67], [7.364, 7.682, 6.337], [7.902, 3.769, 6.522], [8.495, 7.362, 10.132], [3.143, 2.134, 10.501], [0.332, 0.782, 6.412], [10.494, 8.426, 7.702], [4.185, 2.087, 9.293], [10.331, 9.633, 8.791], [9.469, 2.91, 8.518], [9.481, 4.114, 10.968], [4.723, 3.605, 9.118], [5.583, 5.316, 13.609], [5.223, 0.856, 9.626], [10.488, 4.592, 6.814], [1.016, 7.548, 5.403], [10.357, 3.352, 9.837], [3.54, 8.05, 6.031], [9.413, 3.357, 6.957], [5.657, 6.903, 13.31], [-0.003, 4.101, 13.523], [0.295, 0.471, 8.016], [0.58, 2.064, 10.548], [10.304, 8.426, 6.072], [4.303, 7.245, 12.448], [1.853, 0.997, 5.976], [1.578, 8.853, 11.218], [6.794, 7.011, 12.111], [1.921, 1.53, 11.367], [7.906, 4.329, 13.034], [10.062, 7.885, 13.197], [9.912, 2.078, 6.09], [6.963, 6.157, 6.034], [6.147, 4.347, 11.152], [0.911, 4.488, 9.282], [3.625, 4.202, 6.135], [1.872, 6.428, 7.534], [2.368, 7.5, 10.75], [7.851, 8.57, 9.264], [4.708, 6.218, 9.952], [5.62, 4.833, 9.708], [0.993, 8.355, 12.665], [3.558, 1.579, 7.904], [3.666, 2.724, 5.445], [2.028, 1.985, 12.893], [5.202, 9.746, 9.46], [4.247, 8.938, 10.456], [4.324, 0.111, 5.83], [2.386, 6.914, 6.05], [5.187, 4.408, 6.502], [7.48, 7.823, 7.937], [8.259, 7.348, 11.7], [4.714, 9.126, 6.375], [2.556, 3.998, 7.358], [8.889, 8.688, 12.368], [9.395, 4.568, 12.534], [6.309, 4.082, 12.798], [2.113, 10.376, 11.385], [6.7, 4.818, 6.879], [1.29, 4.928, 7.77], [9.471, 6.377, 12.418], [8.77, 9.861, 9.055], [6.152, 5.234, 22.006], [0.902, 7.988, 20.246], [2.67, 2.847, 16.828], [0.894, 5.26, 20.054], [0.922, 1.671, 16.276], [9.649, 9.385, 18.338], [7.904, 4.126, 16.444], [4.406, 7.99, 20.234], [4.404, 0.014, 20.049], [6.152, -0.016, 22.002], [7.904, 6.939, 16.449], [2.65, 5.235, 22.0], [9.655, 9.108, 20.543], [7.9, 1.271, 21.639], [2.654, 4.103, 18.402], [7.901, 6.52, 21.636], [0.893, 0.248, 17.905], [4.38, 1.641, 16.274], [2.653, 1.383, 18.171], [4.402, 1.272, 21.633], [4.401, 2.738, 20.244], [4.427, 0.232, 17.884], [6.106, 6.624, 18.116], [9.652, 7.672, 22.071], [4.284, 6.883, 16.384], [7.894, 0.241, 17.873], [6.15, 7.675, 22.058], [4.39, 5.513, 17.919], [4.402, 6.524, 21.628], [7.88, 9.435, 16.343], [6.15, 2.425, 22.067], [6.158, 1.412, 18.091], [0.898, 2.735, 20.243], [9.649, 5.23, 22.006], [7.908, 7.984, 20.246], [9.661, 8.038, 16.721], [9.647, 3.854, 20.536], [9.648, 2.423, 22.064], [2.665, 6.641, 18.313], [9.655, 4.096, 18.376], [7.882, 5.535, 17.916], [2.648, 3.856, 20.536], [9.669, 6.602, 18.183], [2.655, 7.674, 22.057], [2.656, 8.071, 16.866], [9.655, -0.018, 22.015], [9.638, 2.912, 16.765], [0.942, 4.113, 16.456], [2.649, 2.424, 22.063], [2.655, 9.107, 20.532], [7.907, 0.009, 20.058], [4.403, 5.26, 20.051], [0.991, 6.918, 16.461], [0.9, 1.271, 21.635], [2.656, -0.017, 22.0], [4.373, 4.094, 16.45], [4.343, 9.385, 16.418], [6.158, 9.375, 18.316], [6.148, 2.884, 16.716], [6.152, 3.856, 20.538], [7.898, 2.731, 20.243], [0.899, 6.522, 21.635], [9.65, 1.411, 18.104], [7.914, 1.664, 16.252], [7.899, 5.259, 20.054], [0.921, 5.519, 17.942], [6.146, 4.093, 18.356], [2.648, 9.38, 18.412], [0.897, 0.013, 20.054], [0.978, 9.434, 16.405], [6.158, 9.107, 20.532], [6.106, 8.03, 16.59], [4.328, 0.809, 13.715], [7.503, 0.086, 14.134], [5.821, 2.709, 13.405], [0.348, 0.662, 14.163], [9.817, 7.913, 14.702], [2.304, 4.472, 13.725]]}, "run_times": ["melt and quench of 2 cells with the learned potential PET-MAD, 64 runs (150 atoms): 1,851 to 4,333 s each on 4 vCPUs (AMD EPYC, Intel Xeon).", "r²SCAN relaxation, 127 runs (150 atoms): 107 to 1,980 s each on 16 vCPUs (AMD EPYC, Intel Xeon).", "HSE06 single point, 4 runs (150 atoms): 478 to 861 s each on 16 vCPUs (AMD EPYC, Intel Xeon)."]}